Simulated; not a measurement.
{"formula": "BiNb3O9", "space_group": "P2_1/m", "property": "pair of antisites", "of": {"defect": "Bi and Nb on each other's sites", "charge": 0}, "method": {"name": "r²SCAN supercell, relaxed in a fixed cell", "program": "dft", "known_error": "It wasn't checked against measurement; in our tests larger cells changed it by up to 0.52 eV, and may change it by more where the two atoms aren't neighbours or leave their sites."}, "notes": ["Only the neutral defect was calculated, though in a crystal with a gap a charged one may cost less.", "An element's sites are numbered in the order in which the structure lists them.", "The values leave out spin–orbit coupling."], "structure": {"cell": {"a": 5.379, "b": 7.533, "c": 8.259, "beta": 92.17}, "sites": [["Bi", "2e", 0.0384, 0.25, 0.4396], ["Nb", "2a", 0, 0, 0], ["Nb", "4f", 0.4756, 0.0073, 0.701], ["O", "2e", 0.0887, 0.25, 0.9833], ["O", "2e", 0.3471, 0.25, 0.6593], ["O", "2e", 0.4348, 0.25, 0.3108], ["O", "4f", 0.1556, 0.5569, 0.7885], ["O", "4f", 0.2651, 0.5386, 0.4662], ["O", "4f", 0.3201, 0.552, 0.1214]], "relaxed_in": "r²SCAN", "starting_structure": "a calculated one from the Alexandria database"}, "values": {"energy_to_exchange_two_nearby_atoms_eV": null}, "ground_state": {"method": "r²SCAN", "program": "dft", "energy_above_hull_meV_per_atom": 13, "magnetic_order": "none"}, "notes_on_the_results": {"notes": ["Its energy isn't settled. The crystal itself has a lower form, into which the defect lets it relax. With both atoms back on their own sites, the supercell of 104 atoms relaxes to 5 meV per atom under the crystal, or 0.53 eV in all. There Nb has moved furthest, by 0.22 Å, and to within 0.1 Å the space group is P2_1. In a supercell of 104 atoms that repeats every 11.2 Å, the calculation gave 3.10 eV for the exchange of Bi–Nb2 (3.49 Å). The swap is set against the supercell relaxed without it, which lies 0.53 eV under the undistorted crystal. A lone swap's energy in this crystal may be very different, so nothing here counts as a value. A learned potential (PET-OMat) gave DFT its first guess.", "The remaining notes are on the crystal's structure and ground state.", "Without spin–orbit coupling, a wide gap in r²SCAN of an oxide of Bi is typically within about 10% of the measured edge of absorption."]}, "run_times": {"this_property": ["The learned potential PET-OMat, relaxations of a supercell with an antisite pair (104 atoms, 4 defect positions): 2.1 min on 16 vCPUs (AMD EPYC).", "r²SCAN relaxation in a fixed cell, 5 runs (104 atoms, 9 k-points): from 2.0 min (9 steps) to 3.6 min (11 steps) on 16 vCPUs (Intel Xeon), summing to 13 min.", "r²SCAN single point, 10 runs (104 atoms): from 65 s (12 k-points) to 3.4 min (9 k-points, spin-polarised) on 16 vCPUs (Intel Xeon), summing to 21 min.", "r²SCAN single point, 2 runs (26 atoms): 19 s (36 k-points) and 24 s (48 k-points) on 4 vCPUs (Intel Xeon).", "Together these used 9.7 vCPU-hours.", "Its runs, timed or not, include those on the perfect crystal."]}}